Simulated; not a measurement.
{"formula": "Hf3N2", "space_group": "R3m", "property": "plasma frequency and Fermi velocity", "method": {"name": "r²SCAN", "program": "The DFT code and BoltzTraP2 26.3.1", "known_error": "In our tests on 28 metals, its plasma frequencies missed the measured ones by 13% in the median and were mostly too high, most of all in the magnets Fe and FeSn, at 1.7 and 2.6 times the measured."}, "notes": ["BoltzTraP2 interpolated the bands from 306 irreducible k-points. The sums over the Fermi surface are at 300 K, without spin–orbit coupling. The plasma frequency is Drude's, unscreened. All electrons are taken to have one mean free path λ, which isn't calculated. Correlations that make electrons heavier are left out."], "values": {"plasma_frequency_eV": 3.24, "rms_fermi_velocity_1e5_m_per_s": 3.47, "resistivity_times_mean_free_path_1e-16_ohm_m2": 17.6, "lowest_plasma_frequency_eV": 2.96, "highest_plasma_frequency_eV": 3.75, "resistivity_times_mean_free_path_along_best_axis_1e-16_ohm_m2": 12.6, "resistivity_times_mean_free_path_along_worst_axis_1e-16_ohm_m2": 22.1}, "structure": {"cell": {"a": 3.184, "c": 23.752}, "sites": [["Hf", "3a", 0, 0, 0], ["Hf", "3a", 0, 0, 0.2222], ["Hf", "3a", 0, 0, 0.4459], ["N", "3a", 0, 0, 0.6105], ["N", "3a", 0, 0, 0.7258]], "relaxed_in": "r²SCAN", "starting_structure": "a calculated one from the Alexandria database"}, "ground_state": {"method": "r²SCAN", "program": "dft", "energy_above_hull_meV_per_atom": 107, "magnetic_order": "none"}, "notes_on_the_results": {"notes": ["The plasma frequency is 2.96 eV in the ab plane and 3.75 along c, with a root mean square of 3.24. On their own k-mesh, these sums have 0.46 states per eV and atom at the Fermi level.", "The resistivity times λ is 22.1 × 10⁻¹⁶ Ω m² in the ab plane and 12.6 along c, with a harmonic mean of 17.6.", "The remaining notes are on the crystal's structure and ground state.", "The crystal lies 107 meV per atom above another structure of this formula, one from the Materials Project in space group R-3m."]}, "run_times": {"this_property": ["r²SCAN single point with band energies, 3 runs (5 atoms, 722 k-points): from 17 s (bands at 112 k-points) to 36 s (bands at 320 k-points) on 4 vCPUs (Intel Xeon), summing to 89 s.", "BoltzTraP2, band interpolation and Boltzmann transport, 2 runs (5 atoms, 3 bands): 6 s (306 irreducible k-points) and 8 s (112 irreducible k-points) on 4 vCPUs (Intel Xeon).", "Together these used 6.9 vCPU-minutes."]}}